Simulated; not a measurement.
{"formula": "ZnP2", "space_group": "P2_1/c", "property": "surface energy and band edges", "of": {"face": "(1 1 0)", "termination": "2 Zn, with ZnP at 0.18 Å beneath it as cut"}, "method": {"name": "r²SCAN on a slab, with HSE06 for the band edges that are marked so", "program": "dft", "known_error": "In our tests on ten faces, ionisation energies were on average 0.4 eV off in HSE06 and 0.8 in r²SCAN, and up to 1.1 and 1.7 too low (MgO), and seven faces' affinities 0.3 and 0.4 eV off on average, and up to 0.9 and 1.2; the surface energy is untested."}, "notes": ["The cut breaks 7.1 Zn–P (2.35 to 2.38 Å) bonds per nm², for the two new faces together.", "The slab is bare and stoichiometric. A learned potential (PET-OMat) chose its cut and starting positions, from which r²SCAN relaxed it, with its middle held. A reconstruction may have been missed."], "values": {"surface_energy_J_per_m2": 0.62, "ionisation_energy_eV": 4.56, "electron_affinity_eV": 3.6, "ionisation_energy_hse06_eV": 4.8, "electron_affinity_hse06_eV": 3.36, "gap_at_face_eV": 0.97, "tensile_surface_stress_averaged_over_directions_N_per_m": -0.1, "outer_atoms_move_out_from_slab_middle_A": {"Zn": -0.46}}, "structure": {"cell": {"a": 8.811, "b": 7.264, "c": 7.534, "beta": 102.35}, "sites": [["Zn", "4e", 0.082, 0.2472, 0.3945], ["Zn", "4e", 0.3923, 0.5962, 0.2244], ["P", "4e", 0.0766, 0.7439, 0.8949], ["P", "4e", 0.2351, 0.5191, 0.4401], ["P", "4e", 0.242, 0.5157, 0.9283], ["P", "4e", 0.3756, 0.573, 0.7166]], "relaxed_in": "r²SCAN", "starting_structure": "a calculated one from the Materials Project", "slab": {"atoms": 72, "thickness_A": 16.7, "surface_cell": {"a": 7.53, "b": 11.42, "gamma": 99.5}}}, "ground_state": {"method": "r²SCAN", "program": "dft", "energy_above_hull_meV_per_atom": 0, "magnetic_order": "none"}, "notes_on_the_results": {"notes": ["The remaining notes are on the crystal's structure and ground state.", "At its size, the gap in r²SCAN is typically 20 to 40% too narrow, by our tests, and can be under half the real one."]}, "run_times": {"this_property": ["The learned potential PET-OMat, first guess at the structure, which DFT may not use (24 atoms): 8 s on 4 vCPUs (Intel Xeon).", "The learned potential PET-OMat, screening and relaxations of candidate slabs, 4 runs: from 77 s (at most 128 atoms, 1 face) to 8.4 min (at most 128 atoms, 14 faces) on 16 vCPUs (AMD EPYC), summing to 14 min.", "r²SCAN relaxation in a fixed cell, 8 runs (cell with vacuum): from 54 s (48 atoms, 6 k-points, 4 steps) to 6.7 min (72 atoms, 12 k-points, 4 steps) on 16 vCPUs, summing to 22 min.", "r²SCAN single point, 15 runs: from 7 s (24 atoms, 4×4×4 k-mesh) to 2.8 min (72 atoms, 16 k-points, cell with vacuum) on 16 vCPUs, summing to 13 min.", "r²SCAN single point with band energies, 4 runs (72 atoms, cell with vacuum): from 89 s to 3.8 min (both of those: 16 k-points, bands at 16 k-points) on 16 vCPUs (AMD EPYC), summing to 9.6 min.", "r²SCAN single point with band energies, 2 runs (24 atoms, bands at 1 k-point): 13 s (36 k-points) and 14 s (40 k-points) on 4 vCPUs (AMD EPYC).", "HSE06 single point with band energies (24 atoms, 36 k-points, bands at 1 k-point): 2.5 min on 32 vCPUs (AMD EPYC).", "HSE06 single point, 4 runs (48 atoms, cell with vacuum): from 13 min (6 k-points) to 25 min (9 k-points) on 16 vCPUs (AMD EPYC), summing to 75 min.", "Together these used 37 vCPU-hours.", "These runs were for 4 cuts of its faces together."]}}